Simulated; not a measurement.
{"formula": "Al4SbAs3", "space_group": "P-43m", "property": "point defect", "of": {"defect": "interstitial H"}, "method": {"name": "DD-RSH-CAM supercell at one k-point, with the atoms held where r²SCAN+rVV10 left them after a search in PBEsol, and corrected for its size", "program": "Our DFT code for the hybrid's energies, with VASP 6.6.1 for the search and the defect's orbitals, our DFT code for the band gap and the permittivities, and pydefect 0.10.1 for the correction", "known_error": "Hydrogen's levels were 0.13 eV from measured ones on average in eight semiconductors. Those checks against measurement, and any on this hybrid's levels in the notes, took its energies from VASP, and weren't repeated with our DFT code's, which are used here."}, "notes": ["Charges from +1 to −1 were calculated, in a supercell of 48 atoms whose images lie 10.0 Å apart. There, at one mean-value k-point, away from Γ, VASP relaxed eleven defect structures with PBEsol, and then, with r²SCAN+rVV10, the best at each charge that the defect held. A relaxation stops, often at its first step in the second functional, once it is predicted to gain under 4 meV more in the first or 8 meV in the second, and that gain is counted. One that runs out of steps may have up to 50 meV left. The size correction (after Kumagai and Oba) uses a static permittivity of 10.7.", "Only its likeliest places were calculated, so a lower one may have been missed. Only the nearest neighbours are listed, so longer bonds may be left out.", "The remaining notes are on the crystal's structure and ground state.", "Without spin–orbit coupling, a narrow gap in r²SCAN+rVV10 of a compound of Sb, Te, Hg or Tl can be too wide as well as too narrow.", "With spin–orbit coupling a gap in r²SCAN+rVV10 is usually too narrow, so it needn't be nearer the real one than the gap without."], "values": {"host_band_gap_eV": 1.48, "stable_charges": [1, -1], "transition_levels": [{"charges": "+1/-1", "above_valence_band_eV": 0.77, "below_conduction_band_eV": 0.71}]}, "structure": {"cell": {"a": 5.79}, "sites": [["Al", "4e", 0.2591, 0.2591, 0.2591], ["Sb", "1a", 0, 0, 0], ["As", "3c", 0, 0.5, 0.5]], "relaxed_in": "r²SCAN+rVV10", "starting_structure": "an ordered model of a disordered alloy, made by putting other elements into a structure from the Materials Project or the Crystallography Open Database and relaxing it with the learned potential PET-OMat"}, "ground_state": {"method": "r²SCAN+rVV10", "program": "our DFT code", "energy_above_hull_meV_per_atom": 30, "magnetic_order": "none"}, "notes_on_the_results": {"notes": ["VASP then ran DD-RSH-CAM on three of the defect's structures and on the perfect cell, with the atoms held. Those are the states that were stable in r²SCAN or might become so, and the hybrid hasn't tested any other charge. The valence-band top is the perfect cell's highest level, moved by r²SCAN's step from its k-point to the true top, and the gap of 1.5 eV is DD-RSH-CAM's by our DFT code. These values leave out spin–orbit coupling, which narrows the ground state's gap by 0.14 eV. DD-RSH-CAM's share of exact exchange falls from 100% at short range to 11% at long range, which is the inverse of the crystal's electronic permittivity, and is half way between at 0.4 Å. Our DFT code then ran each of VASP's DD-RSH-CAM supercells again, with its own PAW files, starting from VASP's spins, and sought no other spin. The hybrid's energies and forces, the potentials for its size corrections and the perfect cell's levels are all our DFT code's. VASP's runs give only the shapes and heights of the defect's orbitals, which decide whether a state counts, and the atoms' shares of the spin.", "As the Fermi level rises through the gap, the defect's charge goes from +1 to −1. (+1/−1) lies 0.77 eV above the valence-band top and 0.71 eV below the conduction-band bottom. It takes more than one electron at once (negative U), and there the charge 0 lies 0.55 eV higher.", "Counting from the valence-band top, the study from r²SCAN+rVV10's energies, in HSE06's gap of 1.4 eV, has (+1/−1) at 0.63 eV. That puts (+1/−1) 0.72 eV below HSE06's conduction-band bottom.", "At a charge of +1, it has 1 As at 1.54 Å. At a charge of −1, it has 2 Al at 1.87 to 2.14 Å."]}, "run_times": {"this_property": ["Our DFT code, r²SCAN DFPT permittivity and Born charges with their ground state (8 atoms, 108 k-points, 500-point k-mesh for the density and further k-points of its own for the field's response): 38 s on 4 vCPUs (AMD EPYC).", "Our DFT code, RPA@r²SCAN dielectric matrix at one q-point with its ground state (8 atoms, 4 k-points, 810 empty bands, 150 eV screening cutoff): 8 s on 16 vCPUs (AMD EPYC).", "Our DFT code, DD-RSH-CAM single point (8 atoms, 5×5×5 k-mesh): 26 s on 16 vCPUs (AMD EPYC).", "Our DFT code, DD-RSH-CAM's screened stand-in single point with band energies (8 atoms, 5×5×5 k-mesh, bands at 1 k-point): 26 s on 16 vCPUs (AMD EPYC).", "Our DFT code, r²SCAN single point, 2 runs (8 atoms): 7 s (54 k-points) and 8 s (256 k-points) on 4 vCPUs (AMD EPYC).", "Our DFT code, r²SCAN single point with band energies, 3 runs (8 atoms): from 5 s (54 k-points, bands at 2 k-points) to 8 s (54 k-points, bands at 19 k-points) on 4 vCPUs (AMD EPYC), summing to 19 s.", "Our DFT code, HSE06 single point with band energies (8 atoms, 5×5×5 k-mesh, bands at 1 k-point): 29 s on 16 vCPUs (AMD EPYC).", "Our DFT code, r²SCAN DFPT Γ-point phonons, permittivity and Born charges with their ground state (8 atoms, 108 k-points, 500-point k-mesh for the density and further k-points of its own for the field's response): 20 s on 16 vCPUs (AMD EPYC).", "pydefect, finite-size charge corrections, 15 runs: 2 to 3 s each on 4 vCPUs, summing to 33 s.", "Our DFT code, DD-RSH-CAM single point of a supercell, 4 runs (1 k-point): from 2.2 min (49 atoms) to 14 min (49 atoms, spin-polarised) on 4 vCPUs (Intel Xeon), summing to 23 min.", "Its runs, timed or not, include those on the perfect crystal, and the semilocal search for the defect's structures."]}}